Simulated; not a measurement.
{"formula": "YbIn3", "space_group": "Pm-3m", "property": "relaxed structure and ground state", "method": {"name": "optB86b-vdW", "program": "VASP 6.6.1", "in_general": "The crystal is relaxed with density functional theory in VASP, a plane-wave PAW code, using optB86b-vdW, a nonlocal van der Waals functional, with spin. DFT starts from a learned potential's guess (PET-MAD or PET-OMat) where that lies near the starting structure, and from the starting structure too where the guess goes far. A few collinear magnetic orders are tried wherever a moment survives, and the relaxation keeps the starting symmetry unless such an order lowers it. All this is at 0 K, for perfectly ordered crystals, without zero-point energy, spin–orbit coupling or a Hubbard U. VASP gives the energies, forces and stresses, and our own optimiser moves the atoms and the cell, with the stress corrected for the finite cutoff."}, "notes": ["Yb's 4f electrons are in the valence. Functionals often place such levels poorly, and we haven't tested optB86b-vdW on them."], "values": {"volume_Å3_per_atom": 24.35, "density_g_per_cm3": 8.82, "formation_energy_eV_per_atom": -0.399, "band_gap_eV": 0.0, "magnetic_order": "none"}, "structure": {"cell": {"a": 4.601}, "sites": [["Yb", "1a", 0, 0, 0], ["In", "3c", 0, 0.5, 0.5]], "relaxed_in": "optB86b-vdW", "starting_structure": "a measured one from the Crystallography Open Database", "before_relaxation": {"space_group": "Pm-3m", "cell": {"a": 4.611}, "sites": [["Yb", "1a", 0, 0, 0], ["In", "3c", 0, 0.5, 0.5]]}}, "measured": ["Measured at an unlisted temperature: a = 4.611 Å (Buschow et al., Journal of Chemical Physics 50, 137, 1969; COD 1537967). The relaxed volume is 0.7% smaller."], "notes_on_the_results": {"notes": ["Relaxed YbIn₃: space group Pm-3m, 4 atoms in the primitive cell, 24.35 Å³ per atom, 8.82 g/cm³", "Neighbours: Yb has 12 In at 3.25 Å [cuboctahedron]. In has 4 Yb at 3.25 Å and 8 In at 3.25 Å [cuboctahedron].", "Formation energy: −0.399 eV per atom, from fcc Yb (space group Fm-3m) and tetragonal In (space group I4/mmm).", "Magnetism: no moments survive from a start with parallel spins.", "Band gap (optB86b-vdW): none, so it is a metal. The density of states at the Fermi level, averaged over about 0.1 eV, is 0.45 per eV per atom."]}, "run_times": {"this_calculation": ["VASP, optB86b-vdW single point (4 atoms, 54 k-points, spin-polarised, light settings): 41 s on 16 vCPUs (Intel Xeon).", "The learned potential PET-OMat, finite-difference Hessian to precondition DFT's relaxation, 2 runs (4 atoms): 9 to 11 s each on 4 vCPUs (Intel Xeon).", "VASP, optB86b-vdW relaxation, 2 runs (4 atoms): 2.9 min (256 k-points, 4 steps) and 4.1 min (1,024 k-points, 3 steps) on 16 vCPUs (AMD EPYC).", "VASP, optB86b-vdW single point with band energies (4 atoms, 500 k-points, bands at 55 k-points): 77 s on 16 vCPUs (AMD EPYC).", "Together these used 2.4 vCPU-hours."]}}